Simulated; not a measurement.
{"formula": "Ca2NiO4", "space_group": "I4/mmm", "property": "electric field gradients and quadrupole couplings", "method": {"name": "r²SCAN+U (U = 2.4 eV on Ni)", "program": "our DFT code", "known_error": "In our tests on 74 crystals, none a known magnet or with a U, 83 quadrupole couplings lay typically 10% from the measured ones, but small ones can be far off, and in four salts with nearly degenerate d orbitals Fe's Mössbauer splittings were mostly 1.6 to 3 times too large."}, "notes": ["The gradients are for atoms at rest. Vzz is the tensor's principal value of largest size. A coupling is the size of eQVzz/h, for the isotope's tabulated quadrupole moment Q (Stone, IAEA, INDC(NDS)-0833, 2021). A site's number counts its element's sites in the structure's order.", "The gradient at Ni is less sure than the known error says. In our repeats of gradients over 0.3 × 10²¹ V/m² that passed our other checks, our DFT code's and VASP's sizes differed by over a quarter at 17 of 48 sites of Ni and 12 of 44 of Ir, against 4% of all others.", "The gradients are those of the magnetic state, whose order, uneven filling of the orbitals or slight distortion can give a site a gradient or an asymmetry that the structure's symmetry forbids. Where it makes a site's atoms differ, the largest is given. An NQR line leaves out the hyperfine field of that order, which would split it.", "The remaining notes are on the crystal's structure and ground state.", "r²SCAN+U can choose the wrong magnetic order, or give one to a crystal that really has none."], "caution": "Some of these results are doubtful; see the notes after them.", "values": {"sites": {"Ca": {"Vzz_1e21_V_per_m2": -2.04, "asymmetry": 0.0, "isotope": "43Ca", "quadrupole_coupling_size_MHz": 2.02, "highest_NQR_line_MHz": 0.432}, "Ni": {"Vzz_1e21_V_per_m2": -1.49, "asymmetry": 0.0, "isotope": "61Ni", "quadrupole_coupling_size_MHz": 5.83, "highest_NQR_line_MHz": 2.91}, "O1": {"Vzz_1e21_V_per_m2": 16.8, "asymmetry": 0.04, "Vzz_axis": "at right angles to c (towards a neighbouring Ni)", "isotope": "17O", "quadrupole_coupling_size_MHz": 10.4, "highest_NQR_line_MHz": 3.11}, "O2": {"Vzz_1e21_V_per_m2": 8.75, "asymmetry": 0.0, "Vzz_axis": "along c (towards a neighbouring Ni)", "isotope": "17O", "quadrupole_coupling_size_MHz": 5.42, "highest_NQR_line_MHz": 1.63}}}, "structure": {"cell": {"a": 3.719, "c": 11.593}, "sites": [["Ca", "4e", 0, 0, 0.3592], ["Ni", "2a", 0, 0, 0], ["O", "4c", 0, 0.5, 0], ["O", "4e", 0, 0, 0.1629]], "relaxed_in": "r²SCAN+U (U = 2.4 eV on Ni)", "starting_structure": "a calculated one from the Open Quantum Materials Database"}, "ground_state": {"method": "r²SCAN+U", "program": "our DFT code", "energy_above_hull_meV_per_atom": 70, "magnetic_order": "ferrimagnetic"}, "notes_on_the_results": {"notes": ["By Löwdin's projections, O1's p orbital along the axis of Vzz holds 1.41 electrons, and the two across it 1.79 each on average; O2's p orbital along the axis of Vzz holds 1.51 electrons, and the two across it 1.73 each on average. These counts move charge from anions to cations, so they compare only between sites with like neighbours, and to about 0.03 electron. In our tests such counts followed large changes of a gradient, but not always those of about 10%.", "At Ca and Ni, a coarser mesh of k-points may change the gradient by up to a quarter, or by 0.04 × 10²¹ V/m² where it is small.", "The remaining notes are on the crystal's structure and ground state.", "Another structure of this formula, one built by analogy with a form of Ca₂MnO₄, in space group I4_1/acd, lies 17 meV per atom below the crystal.", "The electrons with a U may settle in several states, and this is the lowest that a search found in this cell.", "The crystal comes out as a metal with its U, which suits insulators: a U favours moments, and an order of charges or orbitals that would open a gap can be missed."]}, "run_times": {"this_property": ["Our DFT code, r²SCAN+U single point with electric field gradients, 2 runs (7 atoms, spin-polarised): 24 s (2,304 k-points) and 50 s (6,561 k-points) on 16 vCPUs (AMD EPYC).", "Our DFT code, r²SCAN+U single point (7 atoms, 1,568 k-points, spin-polarised): 72 s on 4 vCPUs (AMD EPYC).", "Together these used 25 vCPU-minutes."]}}